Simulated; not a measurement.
{"material": "amorphous Ta₅₀Nb₃₀Bi₂₀ oxide", "nominal_atomic_percent": {"Bi": 6.06, "Nb": 9.09, "O": 69.7, "Ta": 15.15}, "how_its_cells_were_made": "The learned potential PET-MAD-S 1.6 cooled 6 melts of about 99 atoms (starting temperature 4200 to 4400 K) at 92 to 96 K/ps, with its pressure corrected to DFT's, to 45% of their starting temperature, and then to 300 K in a few ps. VASP, in r²SCAN+rVV10 without spin, then relaxed each glass's atoms and volume at 0 K. Springs kept the hot anions from pairing. So fast a quench leaves more disorder than a real glass has, and the composition may really crystallise or unmix.", "cell": "Number 2 of 6. One cell's values scatter about the glass's.", "atoms_in_the_cell": {"Bi": 6, "Nb": 9, "O": 69, "Ta": 15}, "structure": {"method": "A learned potential's quench, last relaxed in r²SCAN+rVV10 by our DFT code.", "cubic_cell_side_angstrom": 11.322, "positions_angstrom": {"Bi": [[0.36, 2.38, 10.38], [7.25, 5.44, 7.43], [0.22, 5.83, 8.92], [3.76, 8.71, 1.96], [7.46, 0.42, 5.04], [5.69, 9.62, 8.5]], "Nb": [[5.91, 2.89, 0.02], [9.81, 1.17, 7.97], [3.46, 2.01, 9.33], [5.55, 6.6, 10.47], [9.9, 3.57, 1.82], [2.22, 3.81, 4.64], [10.34, 8.89, 4.36], [9.31, 10.55, 10.78], [2.11, 0.3, 6.98]], "O": [[10.29, 3.89, 10.99], [4.43, 2.89, 7.86], [9.03, 6.07, 0.01], [7.96, 0.99, 8.22], [10.29, 6.63, 4.23], [10.5, 2.77, 8.45], [1.4, 10.71, 5.29], [9.86, 2.13, 3.34], [4.46, 5.91, 6.47], [10.47, 7.82, 1.84], [11.09, 5.03, 2.0], [1.74, 9.75, 7.88], [4.21, 6.99, 0.25], [6.13, 7.6, 8.88], [8.11, 9.41, 1.68], [3.6, 10.63, 3.21], [0.76, 8.29, 3.95], [4.89, 8.94, 6.6], [6.58, 11.24, 3.21], [9.51, 10.23, 8.71], [8.25, 3.4, 0.98], [5.94, 0.8, 6.54], [5.32, 9.85, 1.04], [9.67, 8.62, 10.89], [10.87, 7.58, 8.05], [3.09, 1.17, 5.65], [7.5, 10.54, 10.67], [10.37, 9.25, 6.15], [3.56, 0.01, 8.26], [1.56, 7.39, 1.62], [8.81, 4.99, 5.82], [7.96, 6.59, 2.45], [7.17, 3.05, 9.8], [7.07, 7.14, 5.71], [2.51, 0.61, 10.47], [5.34, 1.32, 9.58], [2.51, 3.77, 9.28], [0.54, 6.98, 10.61], [4.63, 7.7, 3.91], [2.41, 4.02, 6.45], [2.2, 6.23, 8.24], [8.56, 8.32, 4.25], [0.97, 0.06, 2.64], [8.85, 5.09, 8.8], [11.3, 0.12, 7.32], [1.76, 1.72, 8.15], [8.99, 4.41, 3.42], [4.89, 5.31, 9.09], [9.92, 10.66, 3.69], [6.57, 5.03, 11.09], [0.5, 9.58, 9.88], [11.09, 2.09, 1.26], [6.54, 5.29, 4.2], [4.15, 3.68, 4.33], [7.14, 2.41, 4.35], [6.92, 3.42, 7.02], [1.95, 2.29, 3.61], [9.35, 1.84, 6.1], [5.69, 3.62, 1.87], [10.21, 0.85, 10.03], [0.09, 3.72, 5.08], [4.1, 2.93, 11.0], [1.86, 5.48, 3.82], [10.85, 10.38, 0.85], [6.27, 1.27, 0.76], [2.16, 9.42, 0.28], [8.85, 0.45, 1.11], [4.0, 9.14, 9.67], [6.89, 7.66, 0.06]], "Ta": [[8.32, 6.36, 4.27], [9.65, 3.37, 4.98], [6.28, 1.96, 7.97], [10.49, 0.43, 2.21], [8.5, 7.68, 0.99], [5.9, 3.67, 3.69], [11.07, 9.42, 7.97], [3.43, 4.88, 7.94], [6.82, 10.84, 1.4], [2.45, 10.15, 9.78], [0.39, 8.47, 0.35], [8.48, 4.49, 10.54], [2.31, 0.34, 3.96], [0.52, 6.56, 2.95], [5.18, 7.41, 5.6]]}}, "density": {"method": "The volume that VASP's r²SCAN+rVV10 gave after the learned potential's quench.", "known_error": "It was 4% from the measured density (root mean square) in 45 oxide glasses and dense films.", "g_per_cm3": 6.76}, "thermal_conductivity": {"method": "Calculated by the harmonic theory of Allen and Feldman, in r²SCAN+rVV10 without spin, by our plane-wave PAW DFT code. That relaxed the cell's atoms again at its volume, to 0.003 eV/Å, and found its force constants by perturbation theory, at 500 eV and Γ. They were interpolated to 4×4×4 wavevectors, with the long-ranged forces of the Born charges. A mode's diffusivity sums its couplings to the others by the heat flux, and we gave that sum's delta function a Gaussian's standard deviation of 1.1 meV, which is four spacings of the lower half of the modes. The modes have Bose–Einstein statistics, and the structure is frozen at every temperature. Anharmonicity, the long free paths of sound waves, any electrons' heat and a film's interfaces are left out.", "known_error": "It usually reads low, and it failed its check on films. For about 55 bulk oxide glasses at room temperature, it gave a median 0.8 of the measured value, and 0.65 to 1.1 for eight in ten. About a quarter of those were measured as diffusivities, which we multiplied by our own heat capacities. For 19 oxide and nitride films the median was 0.8 too, but that range was 0.5 to 1.6, and it predicted the changes between one laboratory's films no better than assuming none. In–Zn and In–Ga–Zn oxides read 0.45 to 0.75, and no oxide of Hf or Zr could be checked. Other temperatures are nearly unchecked, and the cold values can be much lower still, as Si₃N₄'s was at 100 K.", "cautions": ["Some of these results are doubtful; see the notes after them."], "at_300_k_w_per_m_k": 0.611, "along_x_y_and_z_at_300_k_w_per_m_k": [0.55, 0.595, 0.687], "by_temperature_w_per_m_k": {"100 K": 0.329, "150 K": 0.436, "200 K": 0.513, "250 K": 0.569, "300 K": 0.611, "400 K": 0.665, "500 K": 0.696, "600 K": 0.715}, "notes_on_the_results": {"cautions": ["In this cell, some interpolated modes away from Γ are imaginary, and are left out."]}}, "dielectric_response": {"method": "Perturbation theory in r²SCAN+rVV10 by our DFT code, on a shifted 2×2×2 mesh, with the ions' part from the harmonic modes at Γ. One soft mode can dominate that part in a cell.", "known_error": "These weren't themselves checked against measurements. In 356 oxide cells both constants were a median 2% above those of a method in VASP, whose static constant erred by about 25% against measured oxides. That one was 1.6 to 1.8 times too high for five of nine films with much La or Zr, and only 0.4 to 0.6 of the four highest measured constants, those of Nb₂O₅, SrTa₂O₆, LaLuO₃ and a bismuth borate.", "electronic_dielectric_constant": 4.46, "static_dielectric_constant": 21.0, "mean_born_charges_e": {"Bi": 4.49, "Nb": 5.77, "O": -2.47, "Ta": 6.1}}, "run_times": ["r²SCAN+rVV10 relaxation, perturbation theory with a field and Allen–Feldman sums in our DFT code (99 atoms): 602 s on 16 vCPUs (AMD EPYC)."]}